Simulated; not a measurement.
{"formula": "KLi4Ag3Cl12", "space_group": "Im-3", "property": "magnetic ordering temperature, exchange couplings and magnons", "method": {"name": "r²SCAN linear response, with a classical Monte Carlo", "program": "The DFT code and UppASD 6.0.2"}, "notes": ["These values belong to the calculated collinear order, which may well not be the real one, and another order would have others.", "The spins are turned slightly, with all the electrons free to relax, and the energy is mapped on E = −Σ J e·e over pairs of unit vectors, so a positive J favours parallel spins.", "The Curie–Weiss temperature is much rougher than an ordering temperature, and can have the wrong sign where couplings compete.", "A coupling's neighbours are the number of such pairs that an atom of its first site has, on average.", "The remaining notes are on the crystal's structure and ground state.", "Without a U, r²SCAN can turn an insulating oxide or halide with moments into a metal.", "r²SCAN can give a metal moments that are too large, or that the real one lacks, and can choose the wrong order."], "caution": "Some of these results are doubtful; see the notes after them.", "values": {"curie_temperature_K": 7.6, "mean_field_temperature_K": 8.7, "curie_weiss_temperature_K": 8.7, "model_keeps_the_order": true, "magnon_bandwidth_meV": 8.4, "spin_wave_stiffness_meV_Å2": 62, "exchange_stiffness_pJ_per_m": 0.12, "mean_spins_with_what_they_induce_μB": {"Ag": 0.67}, "chief_couplings": [{"pair": "Ag–Ag", "distance_Å": 4.74, "neighbours": 4, "J_meV": 0.13}, {"pair": "Ag–Ag", "distance_Å": 6.71, "neighbours": 8, "J_meV": 0.12}, {"pair": "Ag–Ag", "distance_Å": 8.22, "neighbours": 8, "J_meV": 0.04}, {"pair": "Ag–Ag", "distance_Å": 9.49, "neighbours": 2, "J_meV": 0.14}, {"pair": "Ag–Ag", "distance_Å": 9.49, "neighbours": 4, "J_meV": 0.01}]}, "structure": {"cell": {"a": 9.486}, "sites": [["K", "2a", 0, 0, 0], ["Li", "8c", 0.25, 0.25, 0.25], ["Ag", "6b", 0, 0.5, 0.5], ["Cl", "24g", 0, 0.175, 0.3149]], "relaxed_in": "r²SCAN", "starting_structure": "a calculated one from the Alexandria database"}, "ground_state": {"method": "r²SCAN", "program": "dft", "energy_above_hull_meV_per_atom": 20, "magnetic_order": "ferromagnetic", "kind_of_order_is_decided_in_this_method": false}, "notes_on_the_results": {"notes": ["An oxide or a halide without a gap is often a false metal, whose couplings can be far from the real crystal's.", "In this calculation it is a metal. The moment on Cl (0.10 μB) counts as induced, and not as a spin. Induced moments are by Hirshfeld's partitioning. Divalent silver is like divalent copper, for which KCuF₃ came out over four times too warm, and it has hardly been tested here.", "All of one atom's couplings add up to: Ag +2.24 meV. The model fades them out between 12 and 24 Å, and each sum is of the faded ones, though the chief couplings are given whole.", "In the model this order is stable against every small turn, so no spiral, canting or other order lies lower.", "Moments this small change their size as they turn, which the model leaves out, so the temperatures may be wrong by a factor of two or more.", "The magnons are from linear spin-wave theory without anisotropy. The higher magnons would be broadened by the electrons' spin flips. The model holds these small moments at a fixed size, so its magnons may be far off.", "The response is on a k-mesh of 216 points, with a smearing of 0.1 eV.", "A metal's distant couplings converge slowly. In our test on 142 metals of up to 16 atoms, by the force theorem, a k-mesh 1.5 times as fine, with the couplings faded out by 36 Å, changed the mean-field temperature by a median 1%. It changed those stiffnesses and magnon speeds that we would give as values by a median 3%, and one in ten by over 14%, and it reversed the order's stability against small turns in 9 of the metals.", "The remaining notes are on the crystal's structure and ground state.", "The magnetic order is undecided, since the lowest states are too close to rank with confidence.", "The ground state's Fermi level lies less than 0.1 eV above a gap of about 0.8 eV, with 2 electrons between them for every 20 atoms, and less than 0.1 eV below a gap of about 0.4 eV, with 1 hole between them for every 20 atoms."]}, "run_times": {"this_property": ["r²SCAN single point (20 atoms, 32 k-points, spin-polarised, light settings): 19 s on 4 vCPUs (Intel Xeon).", "r²SCAN single point with exchange couplings (20 atoms, 6×6×6 k-mesh, spin-polarised): 13 min on 8 vCPUs (Intel Xeon).", "UppASD, classical Heisenberg Monte Carlo temperature scan with the model's ground state and spin waves (3 spins and 582 couplings per cell, supercells of some thousands of spins): 76 s on 2 vCPUs (Intel Xeon).", "Together these used 1.8 vCPU-hours."]}}